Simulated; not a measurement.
{"formula": "ScZrNi2", "space_group": "Amm2", "property": "relaxed structure and formation energy", "method": {"name": "r²SCAN", "program": "dft", "known_error": "On alloys and other crystals with few anions or none in our tests, it missed measured formation enthalpies by 0.05 eV per atom and volumes by 1.5% on average. Its competing phases and elements may have used any of our builds. Put on one zero, their energies agreed within 0.13 meV per atom in nine of ten, but about one magnetic run in fifty ended in another state."}, "notes": ["A learned potential took the relaxation's first steps, and DFT finished it. No distortion of lower symmetry was looked for, except any that an order of spins or orbitals brings, so the crystal may be unstable against one.", "The hull is built from a list of measured and predicted phases of these elements, in the same method. Most of those were relaxed by a learned potential and then loosely by DFT, which in a few left the potential's cell as it was.", "In our tests the cohesive energies of 22 transition metals missed by 0.4 eV per atom on average, and a compound carries its elements' errors in proportion.", "The states at the Fermi level are averaged over about 0.1 eV.", "A label such as Ni1 counts that element's sites, in the structure's order.", "The formation energy is relative to hcp Sc (ferromagnetic in r²SCAN, unlike the real metal; the moments lower that metal by about 40 meV per Sc atom), ω-Zr (lower in r²SCAN than its usual form) and ferromagnetic fcc Ni."], "structure": {"cell": {"a": 4.174, "b": 3.314, "c": 9.481}, "sites": [["Sc", "2a", 0, 0, 0], ["Zr", "2b", 0.5, 0, 0.279], ["Ni", "2a", 0, 0, 0.7202], ["Ni", "2b", 0.5, 0, 0.5606]], "relaxed_in": "r²SCAN", "before_relaxation": {"source": "a calculated one from the Alexandria database", "space_group": "Amm2", "cell": {"a": 4.187, "b": 3.353, "c": 9.541}, "sites": [["Sc", "2a", 0, 0, 0], ["Zr", "2b", 0.5, 0, 0.2803], ["Ni", "2a", 0, 0, 0.7212], ["Ni", "2b", 0.5, 0, 0.5609]]}}, "values": {"formation_energy_eV_per_atom": -0.446, "energy_above_hull_meV_per_atom": 15, "cohesive_energy_eV_per_atom": 5.2, "band_gap_eV": 0.0, "states_at_fermi_level_per_eV_per_atom": 0.62, "unenhanced_sommerfeld_coefficient_mJ_per_K2_per_mol_of_atoms": 1.46, "density_g_per_cm3": 6.42, "volume_Å3_per_atom": 16.39, "magnetic_order": "none", "dimensions_of_bonding": 3, "is_polar": true, "nearest_neighbours_Å": {"Ni–Ni": 2.58, "Sc–Ni": 2.65, "Zr–Ni": 2.65}, "neighbours": {"Sc": "7 Ni (1 at 2.65, 2 at 2.67 and 4 at 2.73 Å), 2 Sc at 3.31 Å and 6 Zr (2 at 3.37 and 4 at 3.39 Å)", "Zr": "7 Ni (2 at 2.65, 1 at 2.67 and 4 at 2.72 Å), 2 Zr at 3.31 Å and 6 Sc (2 at 3.37 and 4 at 3.39 Å)", "Ni1": "2 Ni at 2.58 Å, 3 Sc (1 at 2.65 and 2 at 2.67 Å) and 4 Zr at 2.72 Å", "Ni2": "2 Ni at 2.58 Å, 3 Zr (2 at 2.65 and 1 at 2.67 Å) and 4 Sc at 2.73 Å"}, "lowest_mixture_of_other_formulas": [{"formula": "ScNi", "space_group": "Pm-3m", "share_of_atoms": 0.5, "formation_energy_eV_per_atom": -0.466, "structure_is_from": "the Materials Project"}, {"formula": "ZrNi", "space_group": "Cmcm", "share_of_atoms": 0.5, "formation_energy_eV_per_atom": -0.456, "structure_is_from": "the Materials Project"}], "energy_above_that_mixture_meV_per_atom": 15}, "notes_on_the_results": {"notes": ["Another structure of this formula, one built by analogy with a form of ScZrCo₂, in space group Fm-3m, lies 44 meV per atom above the crystal.", "The relaxed crystal is itself among the listed phases, one from Alexandria.", "No lower state came from starting with parallel or opposed spins."]}, "run_times": {"relaxation_and_ground_state": ["The learned potential PET-OMat, first guess at the structure, which DFT may not use (4 atoms): 8 s on 4 vCPUs (Intel Xeon).", "r²SCAN single point, 12 runs: from 5 s (4 atoms, 144 k-points, spin-polarised) to 37 s (8 atoms, 270 k-points, spin-polarised, light settings) on 4 vCPUs (AMD EPYC), summing to 3.6 min.", "r²SCAN relaxation (4 atoms, 576 k-points, 6 steps): 20 s on 4 vCPUs (AMD EPYC).", "r²SCAN relaxation (4 atoms, 3,300 k-points, 6 steps): 28 s on 16 vCPUs (AMD EPYC).", "r²SCAN single point with band energies (4 atoms, 756 k-points, bands at 509 k-points): 18 s on 4 vCPUs (AMD EPYC).", "Together these used 25 vCPU-minutes."]}}